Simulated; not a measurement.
{"material": "amorphous Y₀.₇Si₀.₃O₁.₄₁N₀.₁₆ on SiGe₃", "family": "amorphous insulators on silicon, germanium and other cubic channels", "design": {"channel": "SiGe3", "host": "Y", "guest": "Si", "share": 0.3, "nitrogen": 0.1}, "what": "one cell of amorphous Y₀.₇Si₀.₃O₁.₄₁N₀.₁₆", "formula": "Y28N6O57Si12", "method": "Quenched from the melt with the learned potential PET-MAD, which also gave the vibrations, and relaxed with its cell in r²SCAN (our DFT code). The gap with vibrations is from one snapshot, so its difference from the gap at rest is noisy. A gap is at Γ. It passes over one filled level for every 20 anions, and up to as many empty ones that are spread over fewer than ten atoms. The optical permittivity is from r²SCAN in VASP.", "check_against_measurements": {"summary": "This method failed its check, against internal photoemission from one group on 12 channels and photoemission from seven groups on silicon. Between channels, a change in the insulator's conduction edge over the channel's valence edge was 0.68 eV off (root mean square), where 0.5 was allowed and predicting no change gives 0.70. A change of insulator was 0.69 eV off for electrons, against 0.64, and 0.87 for holes, against 0.92. Without silica, both were about twice as far off as predicting no change. Against internal photoemission, the conduction edges of insulators other than silica lay 0.5 eV too low on silicon, on average, and 0.5 eV too high on germanium. Barriers for holes were 0.7 eV too high on average, and Al₂O₃'s and HfO₂'s on silicon 0.9 to 2.3 eV too high. Nine of the alloy channels weren't compared, SiGe among them. The channel's gap, which the barrier for electrons subtracts, is unchecked, as are the density, the permittivity and the bonds.", "properties": {}}, "caveats": ["By our own rule, a cell is partly crystallised if its cations' strongest Bragg peak is over half a perfect crystal's. Glassy ones have 0.15 to 0.4 of it, and some lie between.", "The hybrid's gaps of these glasses can miss those of real films by about 2 eV either way. Silica's is 9.9 eV against a measured 8.9 (Afanas'ev and Stesmans, 2000)."], "quench_ps": 13.8, "partly_crystallised": false, "density_g_cm3": 4.415, "optical_permittivity_zz": 3.488, "gap_ev": {"r2scan": 4.02, "hse06": 4.926, "dielectric_dependent_pbe0": 5.977, "dielectric_dependent_pbe0_with_vibrations": 5.884}, "cations": {"Si": {"anions_around": 4.0, "median_bond_angstrom": 1.64}, "Y": {"anions_around": 6.536, "median_bond_angstrom": 2.323}}, "largest_force_left_ev_angstrom": 0.04, "structure_from_learned_potential": {"lattice_angstrom": [[11.323, 0.0, 0.0], [0.0, 11.323, 0.0], [0.0, 0.0, 11.323]], "sites_fractional": [["Si", 0.102, 0.6571, 0.4916], ["O", 0.3098, 0.0916, 0.2112], ["Y", 0.5165, 0.4575, 0.2074], ["Y", 0.5702, 0.177, 0.6095], ["Y", 0.6289, 0.0862, 0.9994], ["Y", 0.8466, 0.8202, 0.5186], ["O", 0.1506, 0.9673, 0.8151], ["O", 0.3263, 0.8534, 0.1809], ["O", 0.568, 0.7242, 0.9425], ["O", 0.1408, 0.6594, 0.8446], ["O", 0.1295, 0.5529, 0.5922], ["O", 0.7477, 0.3539, 0.9203], ["Y", 0.8794, 0.5407, 0.3155], ["O", 0.7902, 0.1466, 0.119], ["Si", 0.5687, 0.9563, 0.4828], ["O", 0.5741, 0.0258, 0.1702], ["O", 0.9353, 0.5014, 0.9115], ["Y", 0.6498, 0.6862, 0.3517], ["O", 0.0122, 0.7359, 0.5736], ["Y", 0.329, 0.0359, 0.8413], ["Si", 0.4955, 0.6018, 0.9737], ["Si", 0.651, 0.2881, 0.8408], ["Y", 0.9166, 0.3214, 0.8357], ["O", 0.7438, 0.7601, 0.7034], ["O", 0.7877, 0.6129, 0.4851], ["O", 0.7263, 0.2815, 0.5331], ["Y", 0.2819, 0.5788, 0.7308], ["O", 0.8414, 0.7507, 0.3251], ["O", 0.8537, 0.368, 0.1808], ["Y", 0.9708, 0.6193, 0.7513], ["Y", 0.7611, 0.9654, 0.2687], ["Si", 0.8471, 0.2572, 0.4622], ["O", 0.5838, 0.5005, 0.0241], ["Y", 0.7222, 0.4693, 0.5885], ["Y", 0.2659, 0.6525, 0.2333], ["Si", 0.8037, 0.0555, 0.8027], ["O", 0.661, 0.8039, 0.1815], ["O", 0.2012, 0.4778, 0.1591], ["O", 0.2111, 0.7336, 0.4391], ["Si", 0.3302, 0.344, 0.5051], ["Si", 0.7725, 0.255, 0.2134], ["O", 0.3833, 0.6584, 0.579], ["Y", 0.8038, 0.7833, 0.0414], ["O", 0.9208, 0.9565, 0.3919], ["N", 0.8678, 0.9657, 0.6956], ["Y", 0.5568, 0.8507, 0.7822], ["O", 0.9051, 0.6241, 0.1209], ["O", 0.5454, 0.2503, 0.9328], ["O", 0.6931, 0.539, 0.2392], ["N", 0.092, 0.2588, 0.7476], ["Y", 0.2213, 0.2792, 0.1482], ["Y", 0.0067, 0.8055, 0.2502], ["O", 0.4393, 0.2557, 0.4756], ["O", 0.1462, 0.9392, 0.287], ["N", 0.9062, 0.9182, 0.1236], ["O", 0.2186, 0.4287, 0.8673], ["O", 0.1315, 0.7188, 0.1067], ["Y", 0.4961, 0.8472, 0.0991], ["O", 0.4175, 0.1639, 0.7307], ["O", 0.1617, 0.0092, 0.5474], ["O", 0.0531, 0.6088, 0.3651], ["Y", 0.0914, 0.5449, 0.0181], ["Si", 0.1603, 0.2947, 0.8749], ["O", 0.2722, 0.2179, 0.9296], ["N", 0.9192, 0.773, 0.8695], ["O", 0.1687, 0.9854, 0.0568], ["O", 0.203, 0.2887, 0.4672], ["O", 0.9162, 0.1144, 0.8765], ["O", 0.4166, 0.6338, 0.0923], ["Y", 0.4781, 0.1574, 0.2908], ["O", 0.9545, 0.189, 0.5314], ["Si", 0.8233, 0.8492, 0.7868], ["Si", 0.4314, 0.58, 0.4691], ["O", 0.6094, 0.0821, 0.4263], ["Y", 0.0625, 0.3641, 0.5762], ["N", 0.7107, 0.168, 0.7772], ["Y", 0.7801, 0.4908, 0.0521], ["O", 0.373, 0.8714, 0.7317], ["O", 0.9036, 0.388, 0.4404], ["O", 0.6336, 0.2872, 0.2267], ["Y", 0.07, 0.0847, 0.391], ["O", 0.3989, 0.313, 0.2068], ["O", 0.5796, 0.974, 0.6248], ["Y", 0.2967, 0.8713, 0.5511], ["O", 0.5924, 0.3656, 0.7335], ["O", 0.4843, 0.9643, 0.9389], ["O", 0.4271, 0.5527, 0.858], ["O", 0.4378, 0.926, 0.4387], ["Y", 0.0483, 0.0647, 0.6915], ["O", 0.8225, 0.1903, 0.336], ["N", 0.7316, 0.9392, 0.8798], ["Si", 0.2401, 0.9694, 0.1828], ["O", 0.347, 0.4689, 0.4277], ["O", 0.0656, 0.2962, 0.9867], ["Y", 0.0993, 0.8313, 0.9395], ["O", 0.3293, 0.3965, 0.6422], ["O", 0.6678, 0.8636, 0.4371], ["O", 0.5652, 0.5371, 0.493], ["Y", 0.9844, 0.0948, 0.0696], ["O", 0.8979, 0.4439, 0.6822], ["O", 0.4466, 0.6419, 0.3357], ["Y", 0.4035, 0.3346, 0.8187], ["O", 0.0713, 0.1789, 0.2185]]}, "structure_after_r2scan": {"lattice_angstrom": [[11.747, 0.05, 0.2], [0.05, 11.269, 0.1], [0.2, 0.1, 10.864]], "sites_fractional": [["Si", 0.103, 0.6639, 0.4948], ["O", 0.308, 0.0852, 0.2196], ["Y", 0.5209, 0.4457, 0.2187], ["Y", 0.5741, 0.1851, 0.6097], ["Y", 0.6113, 0.0859, 0.9929], ["Y", 0.8395, 0.8182, 0.5226], ["O", 0.1431, 0.969, 0.8137], ["O", 0.3341, 0.8423, 0.2066], ["O", 0.5416, 0.72, 0.9406], ["O", 0.1371, 0.6617, 0.8506], ["O", 0.1315, 0.5576, 0.5966], ["O", 0.7384, 0.4089, 0.8555], ["Y", 0.8852, 0.5515, 0.3195], ["O", 0.7721, 0.1121, 0.1268], ["Si", 0.5703, 0.9614, 0.4873], ["O", 0.5619, 0.016, 0.1746], ["O", 0.9429, 0.4944, 0.9123], ["Y", 0.6563, 0.6792, 0.3518], ["O", 0.0071, 0.7415, 0.5708], ["Y", 0.3175, 0.0268, 0.8559], ["Si", 0.4887, 0.5907, 0.9792], ["Si", 0.6479, 0.3044, 0.8346], ["Y", 0.9141, 0.3231, 0.8325], ["O", 0.727, 0.7686, 0.7055], ["O", 0.7912, 0.6159, 0.4913], ["O", 0.7391, 0.2999, 0.5328], ["Y", 0.2793, 0.5766, 0.7395], ["O", 0.8376, 0.7573, 0.3133], ["O", 0.8357, 0.3261, 0.1134], ["Y", 0.9801, 0.6159, 0.7522], ["Y", 0.7449, 0.964, 0.2757], ["Si", 0.8551, 0.2679, 0.4554], ["O", 0.5886, 0.5044, 0.031], ["Y", 0.7226, 0.479, 0.6158], ["Y", 0.2665, 0.6443, 0.2421], ["Si", 0.7994, 0.0574, 0.8061], ["O", 0.6645, 0.8032, 0.1779], ["O", 0.1937, 0.4708, 0.1682], ["O", 0.2131, 0.7366, 0.4443], ["Si", 0.3394, 0.3512, 0.4993], ["Si", 0.7582, 0.239, 0.201], ["O", 0.3838, 0.6607, 0.5865], ["Y", 0.8193, 0.7879, 0.0503], ["O", 0.9117, 0.9568, 0.385], ["N", 0.8608, 0.9666, 0.6938], ["Y", 0.5477, 0.8518, 0.784], ["O", 0.9113, 0.6141, 0.1209], ["O", 0.5551, 0.2729, 0.9447], ["O", 0.7073, 0.5226, 0.2442], ["N", 0.0902, 0.2608, 0.741], ["Y", 0.2237, 0.2784, 0.1615], ["Y", 0.0122, 0.8083, 0.2535], ["O", 0.4436, 0.2567, 0.4761], ["O", 0.1446, 0.9365, 0.2796], ["N", 0.9479, 0.9129, 0.094], ["O", 0.2103, 0.4272, 0.8693], ["O", 0.1366, 0.7153, 0.1161], ["Y", 0.4965, 0.8388, 0.1096], ["O", 0.4288, 0.1568, 0.7456], ["O", 0.1578, 0.012, 0.5432], ["O", 0.0561, 0.6173, 0.3652], ["Y", 0.089, 0.543, 0.0262], ["Si", 0.1541, 0.2932, 0.8729], ["O", 0.2628, 0.2161, 0.9299], ["N", 0.906, 0.7642, 0.8635], ["O", 0.2196, 0.9629, 0.0399], ["O", 0.2186, 0.3081, 0.4491], ["O", 0.9113, 0.1174, 0.8719], ["O", 0.4115, 0.6111, 0.1062], ["Y", 0.4697, 0.1455, 0.2959], ["O", 0.9532, 0.1922, 0.5286], ["Si", 0.8111, 0.8489, 0.7893], ["Si", 0.4456, 0.5897, 0.4753], ["O", 0.6225, 0.0805, 0.4185], ["Y", 0.0686, 0.3672, 0.5626], ["N", 0.7101, 0.1751, 0.7917], ["Y", 0.7793, 0.4947, 0.0415], ["O", 0.3692, 0.8749, 0.7309], ["O", 0.927, 0.3858, 0.4158], ["O", 0.6272, 0.2747, 0.2249], ["Y", 0.0586, 0.0755, 0.3877], ["O", 0.4009, 0.3075, 0.2048], ["O", 0.5828, 0.9835, 0.6319], ["Y", 0.2953, 0.8805, 0.5491], ["O", 0.5764, 0.3571, 0.7178], ["O", 0.4799, 0.9613, 0.9428], ["O", 0.4224, 0.535, 0.866], ["O", 0.4408, 0.9534, 0.4449], ["Y", 0.0407, 0.0656, 0.6941], ["O", 0.8233, 0.2003, 0.3282], ["N", 0.7288, 0.941, 0.8909], ["Si", 0.2526, 0.9587, 0.1844], ["O", 0.3742, 0.4761, 0.4182], ["O", 0.0586, 0.2878, 0.9867], ["Y", 0.0903, 0.8374, 0.9493], ["O", 0.3306, 0.3981, 0.6418], ["O", 0.6585, 0.8575, 0.4427], ["O", 0.5732, 0.547, 0.507], ["Y", 0.9676, 0.1148, 0.0722], ["O", 0.9101, 0.4468, 0.6691], ["O", 0.4639, 0.6612, 0.3425], ["Y", 0.4, 0.3276, 0.8247], ["O", 0.0721, 0.1757, 0.2176]]}, "run_times": ["r²SCAN and HSE06 on the channel's crystal in our DFT code (8 atoms): 227 s on 16 vCPUs (AMD EPYC).", "melt, quench and vibrations of the glass with PET-MAD, 6 runs (103 atoms): 1,673 to 2,345 s each on 4 vCPUs (AMD EPYC).", "r²SCAN relaxation of the glass in our DFT code, 6 runs (103 atoms): 147 to 451 s each on 16 vCPUs (AMD EPYC, Intel Xeon).", "levels of the glass in our DFT code, once with HSE06 and twice with dielectric-dependent PBE0, 6 runs (103 atoms): 207 to 325 s each on 16 vCPUs (AMD EPYC, Intel Xeon).", "melt and quench of the insulator on the channel with PET-MAD, 10 runs (232 atoms): 556 to 2,090 s each on 16 vCPUs (AMD EPYC, Intel Xeon).", "r²SCAN relaxation of the stack in our DFT code, 10 runs (232 atoms): 200 to 731 s each on 16 vCPUs (AMD EPYC, Intel Xeon)."]}